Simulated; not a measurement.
{"material": "amorphous SiO₂/largely crystalline HfO₂ with an oxide layer of 75% Lu and 25% V", "family": "dipole layers between amorphous silica and largely crystalline hafnia", "design": {"dopant": "Lu", "codopant": "V", "share": 25}, "added_cations_1e14_per_cm2": {"Lu": 5.44, "V": 1.81}, "method": "Learned potentials made this structure. NEP89 quenched the two films, and PET-MAD relaxed them, and then, with every mass set to 25 u, melted the middle of the stack at 5000 K, held it at 3200 K for 4.5 ps, cooled it to 1400 K in 9 ps and then to 100 K, and relaxed it. r²SCAN at 500 eV (PAW, Γ point, dipole correction) then relaxed it for up to 12 steps, towards 0.12 eV/Å. Atoms tagged 0 stayed where the potentials put them, and those tagged 2 moved as one body. The undoped stacks' and crystalline oxides' values were calculated beforehand in the DFT code, with the same PAW files. A threshold shift is the vacuum step of a blank, which is the same stack with a layer of HfO₂, less this stack's.", "check_against_measurements": "This method missed its check: for six elements, differences between mean shifts were 0.32 V off, where 0.25 was allowed and predicting no change gives 0.44. That supports a large change's direction, and not its size. The other quantities are unchecked. No measured shift was compared for Lu. No measured shift was compared for V.", "limits": "There is no silicon channel, gate metal or fixed charge, and the layer was put at the interface by hand. The potentials have no explicit long-range electrostatics. PET-MAD's energies favour large dipoles more than r²SCAN's do, so it probably exaggerates differences between layers. The slab's free faces can set its gap. The melt's height is fixed by an assumed volume for each oxide, which the added thickness mostly repeats.", "note": "This is one small glass. Its step scatters from glass to glass by 0.6 to 1.2 V, depending on the layer, so only the mean of many is a prediction. A state's shares are as the DFT code divides it among the atoms, and another division would give other shares.", "zero_of_the_shifts": "The blank only adds HfO₂ to HfO₂, which should shift nothing, yet its vacuum step lies 0.26 ± 0.05 V from that of the stack with no layer, for an unknown cause. So the zero of these shifts is unsure by about that much, and those from the blank were mostly more negative than the measured ones. This layer's mean shift is negative from the blank and positive from the stack with no layer, so the calculation doesn't show which way it moves a threshold.", "threshold_shift_of_all_cells_V": {"mean": -0.107, "standard_error": 0.081, "cells": 127, "mean_from_the_stack_with_no_layer": 0.166}, "r2SCAN": {"vacuum_step_hafnia_less_silica_eV": -1.227, "slab_gap_eV": 1.952, "highest_filled_state_shares": {"Si": 0.03, "O": 0.89, "Hf": 0.01, "Lu": 0.08, "V": 0.0}, "lowest_empty_state_shares": {"Si": 0.0, "O": 0.26, "Hf": 0.03, "Lu": 0.01, "V": 0.71}, "threshold_shift_V": -0.794, "largest_force_left_eV_per_angstrom": 1.823, "dopants": {"Lu": {"effective_coordination_number": 5.11, "oxygen_bond_angstrom": 2.207, "share_of_its_oxygens_on_Si": 0.41, "share_of_its_oxygens_on_Hf": 0.72}, "V": {"effective_coordination_number": 4.31, "oxygen_bond_angstrom": 1.745, "share_of_its_oxygens_on_Si": 0.11, "share_of_its_oxygens_on_Hf": 0.89}}, "Si_O_Si_bridges": 42, "oxygens_on_one_Si": 12, "O_O_bonds": 0}, "structure_from_the_learned_potentials": {"cell_angstrom": [10.5, 10.5, 29.0], "elements": "Si O O Si O O Si O O O O O O O O O O O Si Si O Si O O O O Si Si O O Si O O Si Si O Si O Si Si O O O O Si Si O O O O O O O Si Si O O O Si Si Si O O Si O O O Si O O O Si O Hf Hf O Hf O O O Hf O O Hf O O O O O O Hf Hf Hf O O O O Hf O Hf Hf O O Hf Hf O O Hf O Hf Hf O Hf O Hf O Hf O O O O O Hf O O Hf O O O Hf O O O O O O O O O O O Hf O Hf O O O Lu O Lu O O O O V O V Lu O Lu O Lu O Lu O O", "tags": "1101100101110010011011110110010001000101000001111001001000110110100010101112221221122122211212112222111212211222211211112211221211212112212211121111111111111111111111", "positions_angstrom": [[5.286, 9.577, 11.04], [3.165, 6.848, 9.636], [6.627, 9.704, 5.379], [9.746, 2.464, 11.912], [5.995, 3.902, 12.644], [6.718, 4.893, 7.573], [4.509, 2.993, 8.286], [5.889, 2.894, 9.109], [7.6, 8.615, 7.67], [0.063, 1.062, 11.942], [4.985, 5.656, 10.99], [9.218, 9.552, 9.716], [5.556, 5.339, 5.235], [1.045, 4.351, 5.896], [4.149, 9.919, 9.909], [8.348, 3.036, 8.236], [1.243, 9.675, 5.51], [7.33, 4.596, 10.248], [1.784, 6.556, 10.51], [0.204, 8.68, 6.286], [4.845, 8.18, 11.791], [5.91, 9.761, 16.309], [2.556, 0.335, 12.373], [0.704, 7.696, 10.163], [4.457, 6.346, 7.355], [8.19, 2.224, 12.009], [4.166, 6.701, 11.974], [7.862, 9.688, 6.455], [9.864, 2.401, 6.199], [1.382, 5.007, 10.223], [4.021, 10.445, 8.395], [7.293, 3.114, 5.788], [2.915, 6.08, 5.262], [1.012, 3.449, 9.851], [3.371, 5.82, 8.418], [4.822, 3.277, 6.706], [7.117, 3.914, 8.816], [8.119, 7.312, 10.093], [1.555, 5.878, 6.152], [6.38, 4.984, 11.496], [3.652, 4.265, 8.835], [3.831, 10.454, 5.275], [1.917, 5.953, 7.733], [3.85, 1.557, 8.485], [6.113, 4.17, 6.234], [1.533, 0.841, 11.266], [7.26, 6.092, 12.283], [9.802, 6.429, 12.139], [10.198, 1.281, 16.868], [1.891, 1.73, 6.128], [5.171, 9.845, 7.414], [1.938, 2.302, 10.569], [8.015, 0.734, 6.944], [0.844, 2.901, 6.632], [8.436, 7.178, 11.71], [9.223, 9.119, 5.778], [2.683, 10.059, 7.56], [0.941, 3.118, 8.246], [0.276, 9.126, 9.487], [7.851, 8.739, 9.334], [2.395, 0.167, 6.073], [4.63, 6.229, 13.454], [8.008, 8.412, 12.625], [8.362, 2.306, 6.765], [1.258, 10.264, 10.054], [4.749, 7.971, 5.356], [0.517, 7.113, 5.894], [4.431, 6.442, 5.741], [6.609, 9.444, 10.097], [0.293, 8.938, 7.893], [10.063, 3.284, 10.55], [5.069, 9.499, 5.815], [0.118, 9.317, 17.683], [6.889, 1.92, 16.617], [8.935, 10.338, 18.196], [3.63, 9.154, 21.945], [4.747, 7.406, 22.234], [6.112, 0.403, 23.706], [7.378, 6.04, 18.253], [3.628, 5.659, 21.946], [4.745, 0.404, 22.231], [10.361, 3.24, 13.27], [2.577, 4.207, 13.844], [7.411, 9.148, 23.335], [3.63, 2.157, 21.944], [9.97, 7.367, 20.088], [8.88, 5.652, 21.946], [6.156, 2.149, 21.748], [8.555, 0.398, 23.757], [0.669, 3.88, 15.844], [3.675, 3.542, 18.207], [2.162, 9.153, 23.339], [7.669, 5.231, 16.192], [3.306, 3.906, 23.758], [7.806, 1.521, 18.585], [6.302, 3.552, 15.668], [8.555, 3.897, 23.756], [4.745, 3.907, 22.232], [8.56, 7.4, 23.763], [7.407, 2.148, 23.332], [9.522, 2.592, 15.073], [5.293, 0.733, 16.008], [7.312, 4.197, 19.9], [2.16, 2.155, 23.334], [6.433, 2.377, 19.757], [0.864, 3.905, 23.708], [8.882, 9.148, 21.945], [0.837, 8.968, 19.621], [1.916, 7.257, 18.855], [9.999, 7.4, 22.237], [9.995, 3.9, 22.232], [0.911, 9.143, 21.754], [7.41, 5.649, 23.335], [10.128, 0.097, 19.909], [5.946, 9.205, 19.621], [3.311, 7.407, 23.765], [1.588, 0.355, 17.044], [5.309, 0.521, 20.073], [2.14, 2.09, 17.972], [2.448, 9.746, 18.606], [6.158, 9.146, 21.75], [6.118, 7.4, 23.708], [5.759, 5.592, 19.468], [4.73, 3.799, 20.07], [6.114, 3.903, 23.706], [2.159, 5.655, 23.338], [4.533, 2.34, 13.982], [0.906, 2.148, 21.75], [7.884, 1.533, 14.806], [4.88, 4.352, 14.413], [6.158, 5.65, 21.75], [4.419, 5.426, 18.064], [0.908, 5.649, 21.752], [9.955, 3.989, 19.984], [3.564, 3.783, 16.143], [3.306, 0.406, 23.756], [8.879, 2.148, 21.942], [1.959, 1.577, 15.127], [0.868, 7.4, 23.713], [0.864, 0.405, 23.707], [5.986, 5.906, 15.448], [8.945, 5.627, 19.604], [8.627, 3.343, 16.902], [9.996, 0.399, 22.233], [7.792, 9.09, 19.201], [5.437, 0.14, 12.262], [2.73, 9.679, 15.896], [3.283, 8.179, 17.263], [2.519, 6.679, 11.975], [3.71, 0.402, 14.078], [8.591, 4.273, 14.595], [8.571, 6.675, 15.115], [5.083, 7.424, 20.058], [1.843, 4.561, 18.408], [2.194, 3.308, 15.17], [5.435, 2.532, 18.007], [1.244, 6.057, 17.833], [0.083, 3.162, 18.112], [5.253, 9.02, 17.644], [6.526, 1.798, 13.068], [5.543, 8.91, 15.018], [10.098, 5.551, 13.942], [10.031, 5.649, 17.816], [6.68, 7.439, 14.017], [7.449, 10.173, 16.708], [1.909, 6.54, 16.39]]}, "structure_after_r2SCAN": {"cell_angstrom": [10.5, 10.5, 29.0], "elements": "Si O O Si O O Si O O O O O O O O O O O Si Si O Si O O O O Si Si O O Si O O Si Si O Si O Si Si O O O O Si Si O O O O O O O Si Si O O O Si Si Si O O Si O O O Si O O O Si O Hf Hf O Hf O O O Hf O O Hf O O O O O O Hf Hf Hf O O O O Hf O Hf Hf O O Hf Hf O O Hf O Hf Hf O Hf O Hf O Hf O O O O O Hf O O Hf O O O Hf O O O O O O O O O O O Hf O Hf O O O Lu O Lu O O O O V O V Lu O Lu O Lu O Lu O O", "tags": "1101100101110010011011110110010001000101000001111001001000110110100010101112221221122122211212112222111212211222211211112211221211212112212211121111111111111111111111", "positions_angstrom": [[5.272, 9.609, 10.965], [3.119, 6.853, 9.637], [6.627, 9.704, 5.379], [9.996, 2.499, 12.123], [5.811, 3.979, 12.53], [6.718, 4.893, 7.573], [4.509, 2.993, 8.286], [5.89, 2.893, 9.112], [7.6, 8.615, 7.67], [0.097, 1.004, 11.884], [4.987, 5.754, 10.81], [9.188, 9.577, 9.707], [5.556, 5.339, 5.235], [1.045, 4.351, 5.896], [4.083, 9.879, 9.885], [8.348, 3.036, 8.236], [1.243, 9.675, 5.51], [7.332, 4.581, 10.262], [1.689, 6.548, 10.458], [0.204, 8.68, 6.286], [4.825, 8.218, 11.731], [5.466, 9.728, 16.206], [2.624, 0.347, 12.302], [0.589, 7.645, 10.093], [4.457, 6.346, 7.355], [8.481, 2.475, 12.765], [4.067, 6.758, 11.759], [7.862, 9.688, 6.455], [9.864, 2.401, 6.199], [1.336, 4.994, 10.185], [4.021, 10.445, 8.395], [7.293, 3.114, 5.788], [2.915, 6.08, 5.262], [0.997, 3.424, 9.849], [3.371, 5.82, 8.418], [4.822, 3.277, 6.706], [7.117, 3.914, 8.816], [8.057, 7.352, 10.11], [1.555, 5.878, 6.152], [6.324, 5.07, 11.44], [3.652, 4.265, 8.835], [3.831, 10.454, 5.275], [1.917, 5.953, 7.733], [3.85, 1.557, 8.485], [6.113, 4.17, 6.234], [1.571, 0.799, 11.208], [7.155, 6.182, 12.264], [9.688, 6.762, 12.321], [9.789, 1.357, 16.601], [1.891, 1.73, 6.128], [5.171, 9.845, 7.414], [1.953, 2.27, 10.519], [8.015, 0.734, 6.944], [0.844, 2.901, 6.632], [8.291, 7.323, 11.744], [9.223, 9.119, 5.778], [2.683, 10.059, 7.56], [0.941, 3.118, 8.246], [0.233, 9.115, 9.474], [7.826, 8.761, 9.313], [2.395, 0.167, 6.073], [4.48, 6.251, 13.244], [7.727, 8.584, 12.529], [8.362, 2.306, 6.765], [1.27, 10.202, 10.039], [4.749, 7.971, 5.356], [0.517, 7.113, 5.894], [4.431, 6.442, 5.741], [6.575, 9.51, 9.997], [0.293, 8.938, 7.893], [10.09, 3.264, 10.679], [5.069, 9.499, 5.815], [-0.386, 9.429, 17.435], [6.227, 2.124, 16.336], [8.394, 10.461, 17.831], [3.031, 9.299, 21.679], [4.148, 7.551, 21.968], [5.514, 0.548, 23.44], [6.759, 6.213, 18.082], [3.03, 5.804, 21.679], [4.146, 0.55, 21.965], [10.736, 3.132, 13.473], [2.593, 4.167, 13.528], [6.812, 9.293, 23.068], [3.031, 2.302, 21.677], [9.36, 7.497, 19.848], [8.282, 5.797, 21.679], [5.558, 2.294, 21.481], [7.956, 0.544, 23.49], [0.322, 3.943, 15.748], [3.029, 3.731, 17.919], [1.563, 9.298, 23.072], [7.297, 5.512, 16.094], [2.707, 4.052, 23.491], [7.132, 1.61, 18.2], [5.974, 3.933, 15.638], [7.956, 4.042, 23.489], [4.146, 4.053, 21.965], [7.961, 7.546, 23.496], [6.808, 2.293, 23.066], [9.044, 2.852, 14.847], [4.781, 0.678, 16.248], [6.696, 4.318, 19.655], [1.561, 2.3, 23.067], [5.811, 2.51, 19.46], [0.265, 4.05, 23.441], [8.283, 9.293, 21.679], [0.231, 9.082, 19.368], [1.226, 7.317, 18.545], [9.4, 7.545, 21.971], [9.396, 4.045, 21.966], [0.312, 9.289, 21.488], [6.811, 5.794, 23.068], [9.579, 0.257, 19.61], [5.408, 9.349, 19.385], [2.712, 7.552, 23.498], [1.171, 0.411, 16.87], [4.73, 0.658, 19.783], [1.671, 2.151, 17.847], [1.95, 9.744, 18.44], [5.559, 9.292, 21.484], [5.519, 7.546, 23.442], [5.107, 5.751, 19.211], [4.104, 3.977, 19.806], [5.515, 4.048, 23.44], [1.56, 5.801, 23.071], [4.69, 2.296, 14.157], [0.308, 2.294, 21.483], [7.41, 1.638, 14.809], [4.562, 4.451, 14.29], [5.559, 5.796, 21.483], [3.692, 5.732, 17.827], [0.309, 5.794, 21.486], [9.363, 4.127, 19.726], [3.021, 3.941, 15.886], [2.707, 0.552, 23.49], [8.28, 2.293, 21.676], [1.883, 1.659, 15.057], [0.269, 7.545, 23.446], [0.265, 0.55, 23.441], [5.632, 6.215, 15.328], [8.322, 5.735, 19.397], [8.243, 3.523, 16.716], [9.397, 0.544, 21.966], [7.252, 9.322, 18.996], [5.432, 0.21, 12.116], [2.29, 9.66, 15.758], [2.784, 8.107, 17.124], [2.423, 6.757, 11.9], [3.55, 0.422, 14.153], [8.44, 4.661, 14.439], [8.179, 7.094, 15.128], [4.481, 7.578, 19.828], [1.169, 4.686, 18.154], [1.714, 3.376, 14.755], [4.832, 2.845, 17.741], [0.548, 6.148, 17.51], [-0.428, 3.132, 17.926], [4.804, 8.846, 17.434], [6.398, 1.894, 12.906], [5.041, 9.162, 14.766], [9.849, 6.244, 14.301], [9.347, 5.893, 17.527], [6.283, 7.65, 13.845], [7.048, 9.963, 16.387], [1.096, 6.669, 15.989]]}, "run_times": ["melt and quench of 2 cells with the learned potential PET-MAD, 64 runs (166 atoms): 2,154 to 5,784 s each on 4 vCPUs (AMD EPYC, Intel Xeon).", "r²SCAN relaxation, 128 runs (166 atoms): 105 to 1,331 s each on 16 vCPUs (AMD EPYC, Intel Xeon).", "HSE06 single point, 4 runs (166 atoms): 448 to 877 s each on 16 vCPUs (AMD EPYC, Intel Xeon)."]}